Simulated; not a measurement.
{"formula": "Rb2PtI2Br4", "space_group": "I4/mmm", "property": "Bader charges", "method": {"name": "r²SCAN+rVV10, with Bader's analysis of the density", "program": "our DFT code", "known_error": "In our tests on over 100 crystals, our DFT code's and VASP's mean charges of an element differed by 0.01 e in the median, and by about 0.3 e at most, in perchlorates, where our DFT code's match a calculation with all the electrons."}, "notes": ["A Bader charge is not an oxidation state: in a salt it's usually smaller, and in an alloy it also counts how the atoms share the space.", "Our own script averages the atoms' charges, and gives any maximum of the density on a bond between two like atoms of a non-metal or metalloid to those atoms.", "The values leave out spin–orbit coupling.", "The remaining notes are on the crystal's structure and ground state.", "With spin–orbit coupling a gap in r²SCAN+rVV10 is usually too narrow, so it needn't be nearer the real one than the gap without."], "caution": "The crystal's structure or ground state is in some doubt; see the notes after the results.", "values": {"mean_charges_e": {"Rb": 0.86, "Pt": 0.49, "I": -0.26, "Br": -0.42}, "mean_basin_volumes_Å3": {"Rb": 28.7, "Pt": 16.8, "I": 43.1, "Br": 35.7}}, "structure": {"cell": {"a": 7.596, "c": 10.505}, "sites": [["Rb", "4d", 0, 0.5, 0.25], ["Pt", "2a", 0, 0, 0], ["I", "4e", 0, 0, 0.2546], ["Br", "8h", 0.2317, 0.2317, 0]], "relaxed_in": "r²SCAN+rVV10", "starting_structure": "a calculated one, made by putting other elements into a structure from the Materials Project or the Crystallography Open Database and relaxing it with the learned potential PET-OMat"}, "ground_state": {"method": "r²SCAN+rVV10", "program": "our DFT code", "energy_above_hull_meV_per_atom": 9, "magnetic_order": "none"}, "notes_on_the_results": {"notes": ["The remaining notes are on the crystal's structure and ground state.", "The crystal's relaxation moved far from the starting structure.", "In our tests on compounds of Rh, Ir, Pd, Pt or Au with oxygen or a halogen, so narrow a gap in r²SCAN+rVV10 was typically 45 to 65% narrower than HSE06's, which may itself be too wide."]}, "run_times": {"this_property": ["Our DFT code, r²SCAN+rVV10 single point with Bader charges (9 atoms, 5×5×5 k-mesh): 23 s on 4 vCPUs (Intel Xeon)."]}}